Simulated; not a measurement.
{"formula": "EuAl2CmO6", "space_group": "Imm2", "property": "magnetic ground state among collinear orders", "method": {"name": "r²SCAN", "program": "dft", "known_error": "On compounds of Ce, Yb and the actinides in our tests, it told rightly whether a magnet has a net moment or is an antiferromagnet in 29 of 41, and gave moments to 30 of 43 that have no magnetic order."}, "notes": ["The moments are spins alone, and a site's is that within a sphere whose radius is about 0.4 of its atom's shortest bond.", "A label such as O3 counts that element's sites, in the structure's order.", "The values with spin–orbit coupling rest on a further run, with no atom moved and the spins started along c. All the others leave it out.", "The polarisation is averaged over about 0.1 eV.", "Nearly all the compounds of Cm from which the hull is built are copies of like elements' compounds, so a missing competing phase is likelier than usual.", "r²SCAN can make the volume of a compound of divalent Eu 5% too small. It also binds trivalent Eu too weakly, by about 0.6 eV for each Eu atom beyond its usual error, in our test against measurement.", "r²SCAN can choose the wrong magnetic order in a metal."], "caution": "Some of these results are doubtful; see the notes after them.", "values": {"magnetic_order": "ferromagnetic", "kind_of_order_is_decided_in_this_method": false, "net_moment_μB_per_formula_unit": 13.0, "magnetisation_T": 1.45, "site_moments_μB": {"Eu": 6.05, "Cm": 6.38, "O3": -0.04}, "spin_polarisation_at_fermi_level_percent": 100, "whole_band_gap_of_the_insulating_spin_eV": 4.54, "with_spin_orbit": {"sizes_of_spin_moments_μB": {"Eu": 6.03, "Cm": 6.16}, "net_spin_moment_μB_per_formula_unit": 12.8}, "without_it_on_the_same_k_points": {"sizes_of_spin_moments_μB": {"Eu": 6.05, "Cm": 6.37}, "net_spin_moment_μB_per_formula_unit": 13.0}, "list_of_orders": [{"order": "parallel spins", "energy_meV_per_magnetic_atom": 0}, {"order": "Cm opposed to Eu (spins opposed in none of the Cm–Cm pairs at 5.28 Å, none at 5.33 Å, none at 7.45 Å and all of the Cm–Eu pairs at 3.71 Å)", "energy_meV_per_magnetic_atom": 3.8}, {"order": "spins opposed in 2/5 of the Cm–Cm pairs at 5.28 Å, all at 5.33 Å, all at 7.45 Å and none of the Cm–Eu pairs at 3.71 Å", "energy_meV_per_magnetic_atom": 6.2}]}, "structure": {"cell": {"a": 5.275, "b": 7.446, "c": 5.33}, "sites": [["Eu", "2a", 0, 0, 0], ["Al", "4d", 0, 0.2499, 0.4945], ["Cm", "2b", 0, 0.5, 0.9888], ["O", "2a", 0, 0, 0.5606], ["O", "2b", 0, 0.5, 0.4276], ["O", "8e", 0.2498, 0.2857, 0.745]], "relaxed_in": "r²SCAN", "starting_structure": "a guess, made by putting other elements into another crystal's structure, with its cell estimated from like compounds, by learned potentials and a fit to DFT's volumes"}, "ground_state": {"method": "r²SCAN", "program": "dft", "energy_above_hull_meV_per_atom": 8}, "notes_on_the_results": {"notes": ["By their coarse meshes of k-points, the list's energies can be several meV off.", "Its Eu has a moment of about 6 μB, which marks it as trivalent, or nearly so. The real trivalent ion has no moment in its ground state, since its orbital moment, which is left out here, cancels its spin. r²SCAN also puts its one empty majority-spin 4f level at or just above the Fermi level, which closes any real gap or makes it far too narrow.", "The magnetic order is undecided, since the lowest states are too close to rank with confidence. One of them has a net moment of 0.8 μB per formula unit, and the values are for another. The pairs of Cm spins that O bridges at over 140° are Cm–O–Cm at 5.28 Å (163 to 172°) and 5.33 Å (180°).", "This is the lowest state found from ten collinear starts. The list's distances and energies, per Eu or Cm atom, are from rougher runs with fewer k-points, on the structure relaxed from parallel spins. With the full k-points, and relaxed only where that promised a gain, the best other state lies 3.9 meV per Eu or Cm atom higher. The list leaves out further states, from +8.2 up.", "It is a half-metal, with its gap in the minority spin. r²SCAN puts europium's filled 4f states too high, which often closes a gap, and then makes its magnetic order and spin polarisation unreliable. In that functional the crystal's electrons nearly fill whole bands, so the real one may well be a semiconductor.", "Spin–orbit coupling takes the ground state's density of states at the Fermi level from 0.27 to 0.35 per eV per atom."]}}